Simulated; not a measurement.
{"property": "formation energy and charge levels of a defect in a 2D semiconductor or insulator", "host": "monolayer WSe₂ (2H)", "formula": "WSe2", "defect": "W on a site of Se beside a vacancy on a site of Se in the same plane of atoms", "symbol": "W_Se–v_Se", "series": ["Atoms on a site of Se, beside a vacancy on a site of Se in the same plane of atoms, in monolayer WSe₂, with what is put in changing", "Monolayers with W on the site of an anion beside a vacancy on the site of an anion in the same plane of atoms, with the host changing"], "method": "Plane-wave PAW DFT in our DFT code, on a free-standing monolayer that repeats only in its plane, with no symmetry and no vibrations. r²SCAN+rVV10 made 84 rough relaxations in a cell of 48 sites at one k-point, from different sites, remade bonds, random moves and net spins, and from the lowest neutral shapes among 120 relaxations in the learned potential PET-MAD and in another. r²SCAN+rVV10 relaxed the lowest few at each charge in the main cell of 108 sites at Γ, and HSE06, which has no dispersion here, relaxed the lowest few of those, and each charge's shape at the next. r²SCAN+rVV10 also tried HSE06's lowest. rev-vdW-DF2 relaxed only r²SCAN+rVV10's lowest, or failing that HSE06's. Each of these three functionals has its own lattice, which is held. Forces were brought under 0.025 eV/Å. The charges from −2 to +2 were tried. The screened hybrid is a single point on HSE06's structure. It is r²SCAN with a share of exact exchange that follows the sheet's calculated screening, from 6% at short range to 100% at long range. Spin–orbit coupling is only in the values that name it, which are single points with any moment along the normal. Each listed charge's lowest state in the main cell was tested by our DFT code's search for lower electronic states. A charged cell is corrected to a lone defect by our own form of the dielectric-slab correction (after Komsa and others, Phys. Rev. X 4, 031044), with r²SCAN+rVV10's static polarisabilities and the far atoms' potentials.", "lab_check_and_known_error": "This kind missed its lab check for levels, sites and ionisation energies, and passed it for the type of doping. The levels were measured by tunnelling in Mo and W dichalcogenides on substrates, while these sheets are free, and are themselves uncertain by 0.1 to 0.35 eV. With spin–orbit shifts added, HSE06's one-electron levels missed 21 measured depths by 0.30 eV on average (14% of the gap, against a mark of 10%), mostly by being shallower, and ordered 87% of clearly different pairs rightly. Its charge transition levels missed 12 by 0.29 eV (15%), the screened hybrid's by 0.27 (14%), and both ordered only 55% rightly. HSE06 had the measured type of doping in 24 of 26 cases, and the site, shape or spin in 10 of 14, some of them measured on thicker crystals, and two hosts' ionisation energies missed by 3% on average. Before doubtful measurements were set aside those were 25 of 29, 10 of 15 and, for three hosts, 6%. No formation energy was checked against a measurement. In r²SCAN+rVV10, and mostly in Mo and W dichalcogenides, a cell about twice as large moved formation energies and levels by 0.02 eV on average (under 1% of the mean energy or gap), though a shallow carrier's can move by 0.2. In that functional VASP repeated 49 formation energies to 0.02 eV on average (0.7% of their mean size), and 99 levels to under 0.01 eV (0.3% of the gap). In 59 cases from across this kind, a search with three times the starts found an HSE06 state that was over 0.1 eV lower (4% of a typical gap) at 10 of 195 charges, by up to 0.85 eV, though at none in a Mo or W dichalcogenide.", "definitions": "A defect counts as named while its guests stay near their sites and no other atom leaves its own by most of a bond. Other defects of the same atoms, such as swaps, weren't searched in full. Charge transition levels are thermodynamic, between the lowest shapes and spins found at each charge, and include the weakly screened energy of charging a sheet in vacuum. Of the band gaps, only the screened hybrid's and G₀W₀'s have that energy too, so a level just beyond another method's edge (a negative depth) can be inside a free sheet's gap. The screened hybrid's depths can be a few tenths of an eV too large, as its gap is mostly wider than G₀W₀'s and lacks spin–orbit coupling. A substrate or a dielectric would narrow the gap, and make donors and acceptors shallower. A carrier spreads over the cell if its mean weight on the outer half of the atoms is over 60% of that on all. A charge that is only such a carrier isn't counted, and a method that doesn't hold a charge has no value for its levels. A defect that is positive at mid-gap acts as a donor, and one that is negative as an acceptor, while a neutral one may still be a deep trap. There two charges are given where a level lies within 0.1 eV, and a neutral defect's spread carrier counts as given up. The screening length is 2π times the in-plane polarisability. One-electron levels are Kohn–Sham eigenvalues above that method's valence band, aligned by the far atoms with no charge correction. They're among the ten bands on either side of the last filled one, less those that spread over the cell. Without spin or spin–orbit coupling each holds two electrons. HSE06's solid reservoirs have r²SCAN+rVV10's cells, which are scaled to its own minimum unless they hold layers, chains or molecules. In a limit that is rich in one of the host's elements, the monolayer sets the other's, and no further compound is considered. A method in which the monolayer is unstable against its elements has no such limits. Heights count from the bent sheet, and nearest atoms are in Å from the defect's middle, with z along the normal. Moments are Hirshfeld's. A small v is a vacancy.", "notes": ["In HSE06 the level to the charge -2 lies well inside the conduction band, and isn't listed."], "host_values": {"lattice_constants_Å": {"HSE06": [3.287], "r²SCAN+rVV10": [3.299], "rev-vdW-DF2": [3.304]}, "bonds_in_HSE06_Å": {"W–Se": [2.52]}, "band_gap_eV": {"HSE06": 2.08, "screened hybrid": 2.58, "r²SCAN+rVV10": 1.7, "rev-vdW-DF2": 1.6, "r²SCAN+rVV10 with spin–orbit coupling": 1.41, "G₀W₀ from r²SCAN, on HSE06's structure": 2.35}, "valence_band_from_the_vacuum_eV": {"HSE06": -5.47, "screened hybrid": -5.77, "r²SCAN+rVV10": -5.34, "rev-vdW-DF2": -5.31, "r²SCAN+rVV10 with spin–orbit coupling": -5.09}, "static_screening_length_in_r²SCAN+rVV10_Å": 44.1, "formation_energy_eV_per_formula_unit": {"HSE06": -1.94, "r²SCAN+rVV10": -1.62, "rev-vdW-DF2": -1.48}}, "formation_energy_when_neutral_eV": {"from bcc W and solid Se (P3_121)": {"HSE06": 8.51, "r²SCAN+rVV10": 8.43, "rev-vdW-DF2": 7.84}, "W-rich": {"HSE06": 6.57, "r²SCAN+rVV10": 6.81, "rev-vdW-DF2": 6.35}, "Se-rich": {"HSE06": 10.46, "r²SCAN+rVV10": 10.05, "rev-vdW-DF2": 9.32}}, "energy_to_part_it_into_its_two_neutral_defects_eV": {"HSE06": 0.84, "r²SCAN+rVV10": 0.94, "rev-vdW-DF2": 1.02}, "charge_with_the_Fermi_level_at_mid_gap": {"HSE06": "0", "screened hybrid": "0", "r²SCAN+rVV10": "0", "rev-vdW-DF2": "0"}, "charges_stable_within_the_gap": {"HSE06": [1, 0, -1], "screened hybrid": [1, 0, -1]}, "charge_transition_levels": [{"transition": "(+2/+1)", "from_the_vacuum_eV": {"HSE06": -5.94, "screened hybrid": -5.97, "r²SCAN+rVV10": -5.96, "rev-vdW-DF2": -5.95, "r²SCAN+rVV10 with spin–orbit coupling": -5.91}, "above_the_valence_band_eV": {"HSE06": -0.47, "screened hybrid": -0.2, "r²SCAN+rVV10": -0.62, "rev-vdW-DF2": -0.64, "r²SCAN+rVV10 with spin–orbit coupling": -0.82}, "below_the_conduction_band_eV": {"HSE06": 2.54, "screened hybrid": 2.78, "r²SCAN+rVV10": 2.32, "rev-vdW-DF2": 2.24, "r²SCAN+rVV10 with spin–orbit coupling": 2.23}}, {"transition": "(+1/0)", "from_the_vacuum_eV": {"HSE06": -5.11, "screened hybrid": -5.12, "r²SCAN+rVV10": -5.14, "rev-vdW-DF2": -5.19, "r²SCAN+rVV10 with spin–orbit coupling": -5.1}, "above_the_valence_band_eV": {"HSE06": 0.36, "screened hybrid": 0.65, "r²SCAN+rVV10": 0.21, "rev-vdW-DF2": 0.12, "r²SCAN+rVV10 with spin–orbit coupling": -0.01}, "below_the_conduction_band_eV": {"HSE06": 1.71, "screened hybrid": 1.93, "r²SCAN+rVV10": 1.49, "rev-vdW-DF2": 1.47, "r²SCAN+rVV10 with spin–orbit coupling": 1.42}}, {"transition": "(0/-1)", "from_the_vacuum_eV": {"HSE06": -3.88, "screened hybrid": -3.92, "r²SCAN+rVV10": -3.93, "rev-vdW-DF2": -3.93, "r²SCAN+rVV10 with spin–orbit coupling": -3.92}, "above_the_valence_band_eV": {"HSE06": 1.59, "screened hybrid": 1.84, "r²SCAN+rVV10": 1.41, "rev-vdW-DF2": 1.38, "r²SCAN+rVV10 with spin–orbit coupling": 1.17}, "below_the_conduction_band_eV": {"HSE06": 0.48, "screened hybrid": 0.73, "r²SCAN+rVV10": 0.29, "rev-vdW-DF2": 0.21, "r²SCAN+rVV10 with spin–orbit coupling": 0.24}}], "agreement_of_the_methods": "HSE06, r²SCAN+rVV10 and rev-vdW-DF2 agree on the sign of the formation energy from the elements, and span 0.67 eV, or 8% of the largest. HSE06, screened hybrid, r²SCAN+rVV10 and rev-vdW-DF2 agree on its charge at mid-gap. From the vacuum, the 4 functionals' (+2/+1) levels span 0.03 eV, or 1% of HSE06's gap. From the vacuum, the 4 functionals' (+1/0) levels span 0.08 eV, or 4% of HSE06's gap. From the vacuum, the 4 functionals' (0/-1) levels span 0.05 eV, or 2% of HSE06's gap.", "states": [{"charge": 2, "method": "HSE06", "net_spin_μB": 0, "structure": "One W lies 0.06 Å inwards and 0.39 Å sideways from a site of Se, with 4 W at 2.45, 2.55, 2.60 and 3.78 Å and 3 Se at 2.73, 2.80 and 3.29 Å. A site of Se is empty, and around it W–W is 3.01, 3.05 and 3.13 Å, against 3.29 Å in the perfect sheet. The two sites are 3.29 Å apart, in one plane of atoms. The sheet bends by 0.2 Å across the cell.", "Bader_charges_e": ["W +0.43"], "one_electron_levels_in_the_gap_eV": {"HSE06": ["0.79: empty, 72% on W, 28% on Se", "1.12: empty, 75% on W, 25% on Se", "1.41: empty, 73% on W, 27% on Se", "1.47: empty, 72% on W, 28% on Se", "1.71: empty, 72% on W, 28% on Se", "1.91: empty, 80% on W, 20% on Se", "2.04: empty, 64% on W, 36% on Se"], "r²SCAN+rVV10 with spin–orbit coupling": ["0.26 (×2): empty", "0.52 (×2): empty", "0.79 (×2): empty", "0.88 (×2): empty", "1.09 (×2): empty", "1.26 (×2): empty", "1.38 (×2): empty"]}, "charge_correction_eV": 3.0, "nearest_atoms": ["W -0.74 1.25 1.42", "W -0.77 -0.33 -0.46", "W -2.38 2.51 -0.16", "W 0.67 2.48 -0.30", "W 2.23 -0.39 -0.25", "W 0.75 -3.05 -0.26", "Se 1.98 1.34 1.59", "Se -2.27 -1.10 1.51", "Se -4.01 1.58 1.60", "Se 3.85 -1.26 1.52", "Se -0.80 -3.97 1.51", "Se 0.66 4.32 1.49", "Se 2.31 -4.00 1.50", "Se -2.48 4.41 1.54", "Se -0.91 1.61 -2.07", "Se 0.82 -1.32 -2.10"]}, {"charge": 1, "method": "HSE06", "net_spin_μB": 1, "structure": "One W lies 0.51 Å sideways from a site of Se, with 4 W at 2.43, 2.52, 2.72 and 3.65 Å and 2 Se at 2.63 and 2.84 Å. A site of Se is empty, and around it W–W is 3.01, 3.06 and 3.21 Å, against 3.29 Å in the perfect sheet. The two sites are 3.29 Å apart, in one plane of atoms. The sheet bends by 0.2 Å across the cell.", "largest_moments_μB": ["W 0.35", "W 0.31", "W 0.07", "W -0.07", "W 0.06"], "Bader_charges_e": ["W +0.39"], "one_electron_levels_in_the_gap_eV": {"HSE06": ["0.26: up, filled, 73% on W, 27% on Se", "1.28: up, empty, 77% on W, 23% on Se", "1.51: up, empty, 69% on W, 31% on Se", "1.67: up, empty, 73% on W, 27% on Se", "1.84: up, empty, 75% on W, 25% on Se", "1.00: down, empty, 73% on W, 27% on Se", "1.44: down, empty, 77% on W, 23% on Se", "1.61: down, empty, 68% on W, 32% on Se", "1.80: down, empty, 75% on W, 25% on Se", "2.04: down, empty, 72% on W, 28% on Se"], "r²SCAN+rVV10 with spin–orbit coupling": ["0.10: filled", "0.43: empty", "0.68: empty", "0.78: empty", "0.89: empty", "0.99: empty", "1.07: empty", "1.14: empty", "1.23: empty", "1.33: empty"]}, "charge_correction_eV": 0.77, "nearest_atoms": ["W -0.66 1.22 1.45", "W -0.89 -0.26 -0.46", "W -2.47 2.49 -0.14", "W 0.59 2.54 -0.30", "W 2.15 -0.40 -0.21", "Se 1.96 1.40 1.59", "W 0.70 -3.04 -0.25", "Se -2.37 -1.05 1.49", "Se 3.78 -1.24 1.55", "Se -0.88 -3.93 1.51", "Se -4.12 1.60 1.58", "Se 0.60 4.37 1.50", "Se 2.24 -3.98 1.53", "Se -2.55 4.40 1.55", "Se -1.00 1.66 -2.06", "Se 0.73 -1.28 -2.06"]}, {"charge": 0, "method": "HSE06", "net_spin_μB": 0, "structure": "One W lies 0.06 Å inwards and 0.63 Å sideways from a site of Se, with 4 W at 2.39, 2.50, 2.80 and 3.58 Å and 2 Se at 2.57 and 2.82 Å. A site of Se is empty, and around it W–W is 2.90, 3.13 and 3.28 Å, against 3.29 Å in the perfect sheet. The two sites are 3.29 Å apart, in one plane of atoms. Of the host's atoms, these have drawn together: W–W from 3.29 to 2.90 Å. The sheet bends by 0.2 Å across the cell.", "Bader_charges_e": ["W +0.34"], "one_electron_levels_in_the_gap_eV": {"HSE06": ["0.41: filled, 73% on W, 27% on Se", "1.60: empty, 77% on W, 24% on Se", "1.68: empty, 66% on W, 34% on Se", "1.98: empty, 77% on W, 22% on Se", "2.05: empty, 78% on W, 22% on Se"], "r²SCAN+rVV10 with spin–orbit coupling": ["0.22 (×2): filled", "0.93 (×2): empty", "1.08 (×2): empty", "1.33 (×2): empty"]}, "nearest_atoms": ["W -0.62 1.18 1.41", "W -0.97 -0.18 -0.51", "W 2.13 -0.47 -0.17", "W -2.53 2.51 -0.15", "W 0.51 2.63 -0.28", "Se 1.94 1.41 1.56", "W 0.70 -2.99 -0.24", "Se -2.42 -0.99 1.44", "Se -0.91 -3.88 1.51", "Se 3.75 -1.24 1.59", "Se -4.18 1.64 1.56", "Se -2.58 4.41 1.54", "Se 2.22 -3.94 1.54", "Se 0.56 4.43 1.51", "Se -1.05 1.74 -2.08", "Se 0.67 -1.25 -2.05"], "next_states_found": [{"higher_by_eV": {"HSE06": 0.21}, "net_spin_μB": 2, "structure": "One W lies 0.53 Å sideways from a site of Se, with 4 W at 2.46, 2.56, 2.80 and 3.68 Å and 3 Se at 2.65, 2.81 and 3.37 Å. A site of Se is empty, and around it W–W is 3.01, 3.03 and 3.18 Å, against 3.29 Å in the perfect sheet. The two sites are 3.29 Å apart, in one plane of atoms. The sheet bends by 0.2 Å across the cell."}]}, {"charge": -1, "method": "HSE06", "net_spin_μB": 1, "structure": "One W lies 0.60 Å sideways from a site of Se, with 4 W at 2.41, 2.53, 2.84 and 3.64 Å and 2 Se at 2.60 and 2.80 Å. A site of Se is empty, and around it W–W is 2.88, 3.09 and 3.28 Å, against 3.29 Å in the perfect sheet. The two sites are 3.28 Å apart, in one plane of atoms. Of the host's atoms, these have drawn together: W–W from 3.29 to 2.88 Å. The sheet bends by 0.2 Å across the cell.", "largest_moments_μB": ["W 0.91", "W -0.14", "W 0.10", "W -0.06"], "Bader_charges_e": ["W +0.31"], "one_electron_levels_in_the_gap_eV": {"HSE06": ["0.14: up, filled, 73% on W, 27% on Se", "0.61: up, filled, 73% on W, 27% on Se", "0.88: up, filled, 78% on W, 22% on Se", "1.89: up, empty, 68% on W, 32% on Se", "0.20: down, filled, 73% on W, 27% on Se", "0.72: down, filled, 72% on W, 28% on Se", "1.98: down, empty, 71% on W, 29% on Se"], "r²SCAN+rVV10 with spin–orbit coupling": ["0.41: filled", "0.48: filled", "0.73: filled", "1.26: empty", "1.32: empty"]}, "charge_correction_eV": 0.72, "nearest_atoms": ["W -0.63 1.19 1.47", "W -0.92 -0.17 -0.49", "W 2.15 -0.48 -0.19", "W -2.56 2.52 -0.15", "W 0.54 2.59 -0.29", "Se 1.96 1.39 1.55", "W 0.74 -2.99 -0.24", "Se -2.40 -0.98 1.44", "Se -0.88 -3.88 1.51", "Se 3.77 -1.26 1.57", "Se 0.57 4.39 1.51", "Se -4.18 1.66 1.56", "Se -2.59 4.40 1.55", "Se 2.25 -3.95 1.54", "Se -1.04 1.74 -2.06", "Se 0.69 -1.26 -2.07"], "next_states_found": [{"higher_by_eV": {"HSE06": 0.34}, "net_spin_μB": 3, "structure": "One W lies 0.63 Å sideways from a site of Se, with 4 W at 2.44, 2.53, 2.86 and 3.59 Å and 2 Se at 2.65 and 2.89 Å. A site of Se is empty, and around it W–W is 3.14 and 3.17 (×2) Å, against 3.29 Å in the perfect sheet. The two sites are 3.28 Å apart, in one plane of atoms. The sheet bends by 0.2 Å across the cell."}]}], "lowest_neutral_shapes_of_the_search": [{"method": "r²SCAN+rVV10, roughly, in the small cell", "above_the_lowest_eV": 0.0, "net_spin_μB": 0, "structure": "One W lies 0.61 Å sideways from a site of Se, with 4 W at 2.40, 2.50, 2.77 and 3.60 Å and 2 Se at 2.59 and 2.86 Å. A site of Se is empty, and around it W–W is 2.90, 3.12 and 3.29 Å, against 3.30 Å in the perfect sheet. The two sites are 3.30 Å apart, in one plane of atoms. Of the host's atoms, these have drawn together: W–W from 3.30 to 2.90 Å."}, {"method": "r²SCAN+rVV10, roughly, in the small cell", "above_the_lowest_eV": 0.45, "net_spin_μB": 2, "structure": "One W lies 0.16 Å inwards and 0.52 Å sideways from a site of Se, with 4 W at 2.49, 2.52, 2.69 and 3.54 Å and 3 Se at 2.67, 2.87 and 3.24 Å. A site of Se is empty, and around it W–W is 2.94, 2.96 and 3.02 Å, against 3.30 Å in the perfect sheet. The two sites are 3.29 Å apart, in one plane of atoms. Of the host's atoms, these have drawn together: W–W from 3.30 to 2.94 Å."}], "run_times": ["r²SCAN+rVV10 single point in our DFT code (48 atoms): 18 s on 4 vCPUs (AMD EPYC).", "r²SCAN+rVV10 rough relaxations of the search, up to eight in turn, in our DFT code, 21 runs (47 atoms): 84 to 3,845 s each on 4 vCPUs (AMD EPYC, Intel Xeon).", "relaxations with a learned potential, and not DFT (47 atoms): 9 s on one shared H100.", "relaxations with the learned potential PET-MAD, and not DFT (47 atoms): 121 s on 16 vCPUs (AMD EPYC).", "r²SCAN+rVV10 single point in our DFT code, 7 runs (107 to 108 atoms): 36 to 117 s each on 16 vCPUs (AMD EPYC, Intel Xeon).", "r²SCAN+rVV10 relaxation in our DFT code, 10 runs (107 atoms): 72 to 476 s each on 16 vCPUs (AMD EPYC, Intel Xeon).", "HSE06 single point in our DFT code (108 atoms): 14 s on one H200.", "HSE06 relaxation in our DFT code, 9 runs (107 atoms): 12 to 41 s each on one H200.", "HSE06 search for a lower electronic state in our DFT code, 5 runs (107 atoms): 41 to 59 s each on one H200.", "r²SCAN+rVV10 search for a lower electronic state in our DFT code, 6 runs (107 atoms): 208 to 557 s each on 16 vCPUs (AMD EPYC, Intel Xeon).", "screened hybrid single point in our DFT code (108 atoms): 24 s on one H100.", "screened hybrid single point with a search for a lower electronic state in our DFT code, 5 runs (107 atoms): 42 to 121 s each on one H200.", "rev-vdW-DF2 single point in our DFT code (108 atoms): 27 s on 16 vCPUs (AMD EPYC).", "rev-vdW-DF2 relaxation with a search for a lower electronic state in our DFT code, 5 runs (107 atoms): 85 to 238 s each on 16 vCPUs (AMD EPYC, Intel Xeon).", "r²SCAN+rVV10 spin–orbit single point in our DFT code (108 atoms): 14 s on one H100.", "r²SCAN+rVV10 spin–orbit single point with a search for a lower electronic state in our DFT code, 5 runs (107 atoms): 17 to 50 s each on one H200.", "HSE06 search for a lower electronic state in our DFT code (107 atoms): 100 s on one H100."]}